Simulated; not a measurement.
{"formula": "Li2NpMo2O10", "space_group": "P-1", "property": "refractive index and optical absorption", "method": {"name": "r²SCAN by independent particles, moved to HSE06's gap, without excitons, local fields, phonons or spin–orbit coupling", "program": "dft", "known_error": "We have no test on magnets, and in our tests on 54 other crystals with direct gaps over 1.2 eV, it missed the refractive index measured below the gap by 3% on average."}, "notes": ["Spin–orbit coupling, which is left out, splits a partly filled f shell, and may change the gap and this spectrum markedly.", "The onsets share the error of HSE06's gap. We have no test on such magnets, and in our tests on four magnetic dioxides of actinides HSE06 missed the measured gap by 0.3 eV on average.", "Coordinates of k are in the reciprocal axes of the conventional cell.", "The remaining notes are on the crystal's structure and ground state.", "A partly filled 5f shell has several states in r²SCAN, and a calculation can end in one that is up to 0.1 eV per atom above the lowest, with another gap and another ranking of the magnetic orders.", "The ground state's moments on neptunium are the spins alone, without the orbital moments that spin–orbit coupling brings. The real moments on neptunium, and their order, may be quite different, or they may vanish.", "r²SCAN puts the filled 5f levels of neptunium too high and the empty ones too low, so the real gap may be much wider than r²SCAN's, as it was by 1.5 to 2 eV in our tests of three dioxides.", "With spin–orbit coupling a gap in r²SCAN is usually too narrow, so it needn't be nearer the real one than the gap without.", "r²SCAN can choose the wrong magnetic order, or give one to a crystal that really has none."], "caution": "Some of these results are doubtful; see the notes after them.", "values": {"refractive_index_at_long_wavelengths": 1.86, "electronic_permittivity": 3.46, "refractive_index_at_589_nm": 1.89, "refractive_index_at_589_nm_by_polarisation": {"at 17° from a": 1.86, "at 34° from b": 1.9, "at 20° from c": 1.93}, "birefringence_at_long_wavelengths": 0.062, "birefringence_at_589_nm": 0.066, "abbe_number": 36, "onset_of_direct_absorption_at_1_per_μm_eV": 5.13, "onset_above_band_gap_eV": 1.27, "onset_of_direct_absorption_at_10_per_μm_eV": 5.31, "direct_absorption_at_589_nm_per_μm": 0, "efficiency_of_an_ideal_solar_cell_0.5_μm_thick_by_direct_absorption_percent": 0.0}, "structure": {"cell": {"a": 5.374, "b": 5.77, "c": 8.221, "alpha": 107.88, "beta": 100.66, "gamma": 104.46}, "sites": [["Li", "2i", 0.475, 0.2144, 0.4269], ["Np", "1a", 0, 0, 0], ["Mo", "2i", 0.0813, 0.3454, 0.6961], ["O", "2i", 0.0194, 0.6243, 0.8246], ["O", "2i", 0.2109, 0.2056, 0.8457], ["O", "2i", 0.2212, 0.875, 0.4559], ["O", "2i", 0.3058, 0.4352, 0.5803], ["O", "2i", 0.307, 0.0564, 0.1567]], "relaxed_in": "r²SCAN", "starting_structure": "a guess, made by putting other elements into another crystal's structure, and relaxing or resizing it with learned potentials"}, "ground_state": {"method": "r²SCAN", "program": "dft", "energy_above_hull_meV_per_atom": 0, "magnetic_order": "ferromagnetic", "kind_of_order_is_decided_in_this_method": false}, "notes_on_the_results": {"notes": ["Every transition is moved up by 2.41 eV, which makes the least direct gap 3.85 eV, as in HSE06. That is also its band gap.", "The transition across r²SCAN's least direct gap, at the zone-boundary point k = (0, 0, 0.5), is forbidden or nearly so: its Kane energy 2|p|²/m is under 0.01 eV. No transition at that point up to 3.0 eV higher has a mean Kane energy of 1 eV.", "Direct absorption that is under 1 per μm, but can still matter in a thick piece, begins at the least direct gap of 3.85 eV.", "Some polarisation reaches 1 per μm at 5.08 eV, and at 5.29 eV all of them do, a spread of 0.21 eV. The first polarisation lies at 21° from b and the last at 26° from a, 82° apart.", "Up to 11 eV, the mean ε₂, smoothed by 0.1 eV, has peaks of 2.6 at 5.7 eV, 6.2 at 7.7 eV and 4.9 at 9.6 eV.", "The shift exceeds the gap that it corrects, so the strength of the absorption near the edge is uncertain. Where that absorption is strong, the index is uncertain too, even at long wavelengths. In a magnet one shift for all transitions is crude, and those within an ion's own shell, which colour many such crystals, are missing. With Np, spin–orbit coupling could lower the edge by anything from almost nothing to about 1.2 eV, and no value from this spectrum is corrected for that. If p, d or f levels of Np form a band edge, spin–orbit coupling mixes them, which can brighten a weak or forbidden transition, though not one that parity forbids, and can shrink the spread between polarisations. r²SCAN misplaces the f levels of Np, so the transitions from or to them are unreliable.", "The remaining notes are on the crystal's structure and ground state.", "The magnetic order is undecided, since the lowest states are too close to rank with confidence.", "The gap depends on the order: in r²SCAN and on the same k-points, another state, with opposed spins and no net moment, has a gap that is 0.09 eV wider."]}, "run_times": {"this_property": ["HSE06 single point with band energies, 2 runs (15 atoms, 40 k-points, bands at 6 k-points, spin-polarised): 3.6 to 7.1 min each on 16 vCPUs.", "PBEsol+U single point, 2 runs (15 atoms, 18 k-points, spin-polarised): 12 to 20 s each on 4 vCPUs (Intel Xeon).", "PBEsol+U search for the lowest filling of the orbitals (15 atoms, 18 k-points, spin-polarised, light settings): 54 s on 4 vCPUs (Intel Xeon).", "r²SCAN single point with independent-particle optics, 2 runs (15 atoms, 210 k-points, spin-polarised): 72 s (1 k-point for the optics, 42 empty bands) and 7.2 min (70 empty bands, k·p interpolation between the k-points) on 16 vCPUs (AMD EPYC).", "Together these used 5.2 vCPU-hours."]}}